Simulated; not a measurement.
{"material": "amorphous Hf₅₉Al₃₀Ti₁₁ oxide", "nominal_atomic_percent": {"Al": 10.53, "Hf": 20.7, "O": 64.91, "Ti": 3.86}, "how_its_cells_were_made": "The learned potential PET-MAD-S 1.6 cooled 6 melts of about 99 atoms (starting temperature 3900 to 4400 K) at 85 to 98 K/ps, with its pressure corrected to DFT's, to 45% of their starting temperature, and then to 300 K in a few ps. VASP, in r²SCAN+rVV10 without spin, then relaxed each glass's atoms and volume at 0 K. Springs kept the hot anions from pairing. So fast a quench leaves more disorder than a real glass has, and the composition may really crystallise or unmix.", "cells": 6, "density": {"method": "The volume that VASP's r²SCAN+rVV10 gave after the learned potential's quench.", "known_error": "It was 4% from the measured density (root mean square) in 45 oxide glasses and dense films.", "g_per_cm3": 7.25}, "thermal_conductivity": {"method": "Calculated by the harmonic theory of Allen and Feldman, in r²SCAN+rVV10 without spin, by our plane-wave PAW DFT code. That relaxed each cell's atoms again at its volume, to 0.003 eV/Å, and found its force constants by perturbation theory, at 500 eV and Γ. They were interpolated to 4×4×4 wavevectors, with the long-ranged forces of the Born charges. A mode's diffusivity sums its couplings to the others by the heat flux, and we gave that sum's delta function a Gaussian's standard deviation of 1.2 to 1.3 meV, which is four spacings of the lower half of the modes. The modes have Bose–Einstein statistics, and the structure is frozen at every temperature. Anharmonicity, the long free paths of sound waves, any electrons' heat and a film's interfaces are left out.", "known_error": "It usually reads low, and it failed its check on films. For about 55 bulk oxide glasses at room temperature, it gave a median 0.8 of the measured value, and 0.65 to 1.1 for eight in ten. About a quarter of those were measured as diffusivities, which we multiplied by our own heat capacities. For 19 oxide and nitride films the median was 0.8 too, but that range was 0.5 to 1.6, and it predicted the changes between one laboratory's films no better than assuming none. In–Zn and In–Ga–Zn oxides read 0.45 to 0.75, and no oxide of Hf or Zr could be checked. Other temperatures are nearly unchecked, and the cold values can be much lower still, as Si₃N₄'s was at 100 K.", "numerical_tests": "In tests on three to fourteen oxide cells each, other k-points, a higher cutoff or HSE06 moved the value at 300 K by under 2%. Twice the atoms moved Al₂O₃'s by 2%, and SiO₂'s by −1 ± 8%. VASP's force constants, with our own sum, agreed within 3% in two cells.", "at_300_k_w_per_m_k": 0.84, "its_standard_error_over_the_cells": 0.02, "by_cell_at_300_k_w_per_m_k": {"1": 0.815, "2": 0.814, "3": 0.812, "4": 0.862, "5": 0.907, "6": 0.832}, "thermal_diffusivity_at_300_k_mm2_per_s": 0.335, "by_temperature_w_per_m_k": {"100 K": 0.368, "150 K": 0.533, "200 K": 0.666, "250 K": 0.766, "300 K": 0.84, "400 K": 0.935, "500 K": 0.99, "600 K": 1.02}}, "minimum_thermal_conductivity": {"method": "Cahill and Pohl's formula, for comparison, with the speeds of sound from Voigt's averages of VASP's r²SCAN+rVV10 elastic constants. For those a learned potential proposed how the ions follow a strain.", "known_error": "For about 75 oxides and nitrides, the value at 300 K was a median 1.0 times the measured one, and 0.7 to 1.6 for eight in ten. Such cells' Young's moduli average about a fifth under the measured ones, so the speeds are probably a tenth low.", "longitudinal_and_transverse_speeds_km_per_s": [5.22, 2.75], "at_300_k_w_per_m_k": 1.0, "at_high_temperature_w_per_m_k": 1.1}, "thermodynamics": {"method": "Our harmonic sums over the same r²SCAN+rVV10 modes of our DFT code, at constant volume.", "known_error": "They weren't checked against measurements. They leave out anharmonicity, expansion, the glass transition and the configurational entropy.", "heat_capacity_j_per_g_k": {"100 K": 0.132, "150 K": 0.204, "200 K": 0.264, "250 K": 0.311, "300 K": 0.346, "400 K": 0.392, "500 K": 0.419, "600 K": 0.435}, "vibrational_entropy_at_300_k_j_per_k_and_mole_of_atoms": 18.0, "zero_point_energy_mev_per_atom": 74.7}, "vibrations": {"method": "Our sums over the same harmonic r²SCAN+rVV10 modes and Allen–Feldman diffusivities of our DFT code, with the cells pooled. A participation ratio is 1 where all atoms share a mode's energy equally.", "known_error": "They weren't checked against measurements. In four cells of various glasses, VASP's wavenumbers agreed within about 5 cm⁻¹ (root mean square). So small a cell describes the lowest band poorly, and overstates a localised mode's participation ratio.", "columns": ["per cent of the modes", "their mean diffusivity in mm²/s", "per cent of the conductivity at 300 K", "their mean participation ratio at Γ", "per cent of the infrared intensity at Γ, by the Born charges of every cell"], "by_wavenumber_per_cm": {"0 to 50": [1.4, 0.873, 5.0, 0.12, 0.1], "50 to 100": [6.4, 0.479, 12.4, 0.2, 0.6], "100 to 150": [8.4, 0.36, 12.1, 0.22, 1.2], "150 to 200": [7.8, 0.315, 9.6, 0.32, 2.7], "200 to 250": [7.4, 0.295, 8.1, 0.38, 5.6], "250 to 300": [7.1, 0.308, 7.8, 0.39, 7.5], "300 to 350": [7.1, 0.318, 7.7, 0.4, 9.4], "350 to 400": [6.9, 0.327, 7.2, 0.39, 10.0], "400 to 450": [6.8, 0.323, 6.5, 0.38, 9.8], "450 to 500": [7.0, 0.309, 5.9, 0.36, 10.1], "500 to 550": [6.9, 0.29, 5.0, 0.35, 9.6], "550 to 600": [5.6, 0.28, 3.6, 0.31, 10.4], "600 to 650": [4.7, 0.278, 2.7, 0.3, 6.9], "650 to 700": [4.0, 0.286, 2.1, 0.28, 4.6], "700 to 750": [3.9, 0.294, 1.9, 0.27, 3.0], "750 to 800": [3.5, 0.262, 1.3, 0.23, 2.8], "800 to 850": [2.8, 0.202, 0.7, 0.15, 2.5], "850 to 900": [1.7, 0.177, 0.3, 0.09, 1.8], "900 to 950": [0.6, 0.057, 0.0, 0.04, 0.5], "950 to 1000": [0.2, 0.102, 0.0, 0.03, 0.6]}}, "dielectric_response": {"method": "Perturbation theory in r²SCAN+rVV10 by our DFT code, on a shifted 2×2×2 mesh, with the ions' part from the harmonic modes at Γ. One soft mode can dominate that part in a cell, so these are medians over every cell.", "known_error": "These weren't themselves checked against measurements. In 356 oxide cells both constants were a median 2% above those of a method in VASP, whose static constant erred by about 25% against measured oxides. That one was 1.6 to 1.8 times too high for five of nine films with much La or Zr, and only 0.4 to 0.6 of the four highest measured constants, those of Nb₂O₅, SrTa₂O₆, LaLuO₃ and a bismuth borate.", "electronic_dielectric_constant": 4.01, "static_dielectric_constant": 16.6, "mean_born_charges_e": {"Al": 3.06, "Hf": 4.89, "O": -2.32, "Ti": 4.56}}, "run_times": ["r²SCAN+rVV10 relaxation, perturbation theory with a field and Allen–Feldman sums in our DFT code, 6 runs (97 to 102 atoms): 542 to 755 s each on 16 vCPUs (AMD EPYC)."]}